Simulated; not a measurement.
{"formula": "SrHgAl2Br8", "space_group": "R-3", "property": "band gap", "method": {"name": "HSE06, without phonons or spin–orbit coupling, but for the values that name the coupling", "program": "dft", "known_error": "In our tests on 150 semiconductors to which it gave 1 to 4 eV, HSE06 missed the measured gap by 0.3 eV on average, and was up to about 1 eV too narrow in ionic ones."}, "notes": ["The change that spin–orbit coupling makes to the gap is from HSE06 made self-consistent with it.", "Coordinates of k are in the reciprocal axes of the conventional cell."], "caution": "The crystal's structure or ground state is in some doubt; see the notes after the results.", "values": {"band_gap_eV": 3.72, "gap_type": "indirect", "valence_top_at": "zone-boundary point k = (0.5, 0, 0.5)", "conduction_bottom_at": "Γ", "least_direct_gap_eV": 4.0, "least_direct_gap_at": "zone-boundary point k = (0, 0.5, 1)", "band_gap_with_spin_orbit_eV": 3.74, "least_direct_gap_with_spin_orbit_eV": 4.02}, "structure": {"cell": {"a": 6.864, "c": 29.109}, "sites": [["Sr", "3a", 0, 0, 0], ["Hg", "3b", 0, 0, 0.5], ["Al", "6c", 0, 0, 0.2431], ["Br", "6c", 0, 0, 0.1661], ["Br", "18f", 0.0023, 0.3669, 0.9397]], "relaxed_in": "r²SCAN+rVV10", "starting_structure": "a calculated one from the Alexandria database"}, "ground_state": {"method": "r²SCAN+rVV10", "program": "dft", "energy_above_hull_meV_per_atom": 66, "band_gap_eV": 3.43, "band_gap_with_spin_orbit_eV": 3.44, "magnetic_order": "none"}, "notes_on_the_results": {"notes": ["The remaining notes are on the crystal's structure and ground state.", "The crystal's relaxation moved far from the starting structure.", "The crystal's strongest bonds, judged by their lengths, formed layers before its relaxation, and now form a three-dimensional network."]}, "run_times": {"this_property": ["HSE06 single point with band energies, 2 runs (12 atoms, 16 k-points): 14 s (bands at 1 k-point) and 22 s (bands at 3 k-points) on 16 vCPUs (Intel Xeon).", "HSE06+SOC single point with band energies (12 atoms, 16 k-points, bands at 1 k-point): 2.2 min on 16 vCPUs (Intel Xeon).", "Together these used 45 vCPU-minutes."]}}